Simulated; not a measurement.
{"formula": "Zn2Fe3VO8", "space_group": "C2/m", "property": "magnetic ordering temperature, exchange couplings and magnons", "method": {"name": "r²SCAN linear response, with a classical Monte Carlo", "program": "The DFT code and UppASD 6.0.2"}, "notes": ["These values belong to the calculated collinear order, which may well not be the real one, and another order would have others.", "The spins are turned slightly, with all the electrons free to relax, and the energy is mapped on E = −Σ J e·e over pairs of unit vectors, so a positive J favours parallel spins.", "The response leaves out the U with which the crystal was relaxed.", "The model leaves out anisotropy, which can hold a collinear order against a small gain.", "The Curie–Weiss temperature is much rougher than an ordering temperature, and can have the wrong sign where couplings compete.", "A coupling's neighbours are the number of such pairs that an atom of its first site has, on average.", "An element's sites are numbered as they come in the structure.", "The remaining notes are on the crystal's structure and ground state.", "In our tests on oxides, the gap in r²SCAN with a U missed measured ones by 0.5 eV on average, and was about as often too wide as too narrow.", "r²SCAN+U can choose the wrong magnetic order, or give one to a crystal that really has none.", "With a U, an order of the d orbitals can distort a crystal far more than it really does."], "caution": "The crystal's structure or ground state is in some doubt; see the notes after the results.", "values": {"neel_temperature_K": null, "mean_field_temperature_K": null, "curie_weiss_temperature_K": -167, "model_keeps_the_order": false, "magnon_bandwidth_meV": null, "mean_spins_with_what_they_induce_μB": {"Fe1": 4.88, "Fe2": 4.85, "V": 1.73}, "chief_couplings": [{"pair": "Fe2–Fe2", "distance_Å": 2.97, "neighbours": 2, "spins": "parallel", "J_meV": -2.4}, {"pair": "Fe2–Fe2", "distance_Å": 5.95, "neighbours": 6, "spins": "33% opposed", "J_meV": -1.2}, {"pair": "Fe2–Fe2", "distance_Å": 5.95, "neighbours": 2, "spins": "parallel", "J_meV": 0.0}, {"pair": "Fe2–Fe2", "distance_Å": 5.99, "neighbours": 2, "spins": "opposed", "J_meV": -1.3}, {"pair": "Fe2–Fe2", "distance_Å": 5.99, "neighbours": 2, "spins": "opposed", "J_meV": -1.0}, {"pair": "Fe1–V", "distance_Å": 2.98, "neighbours": 1, "spins": "opposed", "J_meV": -5.8}, {"pair": "Fe1–V", "distance_Å": 2.98, "neighbours": 1, "spins": "parallel", "J_meV": -3.5}, {"pair": "Fe2–V", "distance_Å": 2.98, "neighbours": 2, "spins": "opposed", "J_meV": -19.5}, {"pair": "Fe1–Fe2", "distance_Å": 2.99, "neighbours": 2, "spins": "opposed", "J_meV": -1.2}, {"pair": "Fe1–Fe2", "distance_Å": 2.99, "neighbours": 2, "spins": "parallel", "J_meV": 0.9}, {"pair": "Fe1–Fe1", "distance_Å": 5.95, "neighbours": 2, "spins": "opposed", "J_meV": -3.0}, {"pair": "Fe1–Fe1", "distance_Å": 5.95, "neighbours": 6, "spins": "parallel", "J_meV": -1.0}]}, "structure": {"cell": {"a": 10.323, "b": 5.95, "c": 5.955, "beta": 124.81}, "sites": [["Zn", "4i", 0.3736, 0, 0.1227], ["Fe", "2a", 0, 0, 0], ["Fe", "4f", 0.25, 0.25, 0.5], ["V", "2c", 0, 0, 0.5], ["O", "4i", 0.238, 0, 0.2571], ["O", "4i", 0.2421, 0, 0.7215], ["O", "8j", 0.0087, 0.2288, 0.2628]], "relaxed_in": "r²SCAN+U (U = 2.5 eV on Fe and 1 eV on V)", "starting_structure": "a guess, made by putting other elements into another crystal's structure, and relaxing or resizing it with learned potentials"}, "ground_state": {"method": "r²SCAN+U", "program": "dft", "energy_above_hull_meV_per_atom": 0, "magnetic_order": "antiferromagnetic", "kind_of_order_is_decided_in_this_method": false}, "notes_on_the_results": {"notes": ["In this calculation it is an insulator, with a gap of 0.14 eV. That is judged on a k-mesh, between whose points so narrow a gap may close. The moments on O1 (0.35 μB), O3 (0.22 μB) and O2 (0.21 μB) count as induced, and not as spins. Induced moments are by Hirshfeld's partitioning.", "All of one atom's couplings add up to: Fe1 +10.3, Fe2 +40.6, V +83.4 meV. In such a sum each counts as positive where it favours this order. The model fades them out between 7 and 14 Å, and each sum is of the faded ones, though the chief couplings are given whole. Pairs that the crystal's symmetry relates have different couplings in this order, which no Heisenberg model on a rigid lattice would give. The couplings are therefore averaged for all but the magnons, and then add up to: Fe1 +3.20, Fe2 +38.6, V +80.3 meV. In the model, parallel spins lie 52 meV per spin above this order, with the structure held.", "Cooled in UppASD, the model ends in a spiral or canted state, 0.63 meV per spin below this order. That gain is 3.1% of the cooled state's energy. In that state the Fe1–V pairs at 2.98 Å that are opposed in this order have a mean cosine of 0.00, and the Fe1–V pairs at 2.98 Å that are parallel in this order have a mean cosine of 0.00.", "In a classical Monte Carlo (UppASD) the cooled state orders at 105 K, against 217 K in mean field. Since that state isn't the collinear order that was calculated, neither of its temperatures is given as a value.", "The response is on a k-mesh of 98 points, with a smearing of 0.05 eV. The DFT code warned that this smearing is too wide for a gap on that mesh, so the couplings may be far from those at 0 K.", "With the same couplings, quantum spins that all had one S would have mean-field and Curie–Weiss temperatures (S + 1)/S times as large as these classical ones. But the model's moments differ in size, and if the real spins do too, no such factor holds.", "For Cr, Mn, Fe and Ni, r²SCAN's couplings are usually too strong (judging by Alaei et al., arXiv:2504.15764). Classical spins order too low, which partly hides that in the temperature.", "The remaining notes are on the crystal's structure and ground state.", "The crystal's structure is within 0.1 Å of space group R-3m.", "The crystal's relaxation began in space group R-3m with 14 atoms in the primitive cell, and didn't keep that symmetry.", "The magnetic order is undecided, since the lowest states are too close to rank with confidence.", "The gap depends on the order: in r²SCAN+U and on the same k-points, another state, with a net moment of 13.0 μB per formula unit, has a gap that is 0.40 eV narrower."]}, "run_times": {"this_property": ["r²SCAN single point (28 atoms, 64 k-points, spin-polarised, light settings): 42 s on 16 vCPUs (AMD EPYC).", "r²SCAN single point with exchange couplings (28 atoms, 98 k-points, spin-polarised): 11 min on 16 vCPUs (Intel Xeon).", "UppASD, classical Heisenberg Monte Carlo temperature scan with the model's ground state and spin waves (8 spins and 1,224 couplings per cell, supercells of some thousands of spins): 5.2 min on 2 vCPUs (AMD EPYC).", "Together these used 3.4 vCPU-hours."]}}